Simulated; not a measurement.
{"formula": "C4H8BF4LiO", "space_group": "P2_1/c", "property": "band gap under pressure", "method": {"name": "r²SCAN+rVV10, from cells of slightly less and more volume with the shape and atoms relaxed, at 0 K", "program": "dft", "known_error": "In our tests of r²SCAN on nine mostly stiff crystals without moments, the gap's dE/d ln V was on average 1.0 eV from the measured one and its dE/dP 7 meV per GPa, though a soft crystal's error per GPa can be many times that."}, "notes": ["Its molecules, chains or layers are only weakly bound to one another, so the modulus, and any slope per GPa, is rough.", "The remaining notes are on the crystal's structure and ground state.", "The gap in r²SCAN+rVV10 is typically 20 to 30% too narrow, by our tests."], "caution": "Some of these results are doubtful; see the notes after them.", "values": {"gap_slope_with_pressure_meV_per_GPa": 230, "gap_slope_with_log_volume_eV": -2.74, "least_direct_gap_slope_with_log_volume_eV": -2.74, "hydrostatic_bulk_modulus_GPa": 11.9}, "structure": {"cell": {"a": 8.359, "b": 8.976, "c": 9.635, "beta": 110.21}, "sites": [["Li", "4e", 0.0401, 0.1616, 0.3565], ["H", "4e", 0.1587, 0.0329, 0.8827], ["H", "4e", 0.3812, 0.0679, 0.9296], ["H", "4e", 0.2412, 0.1532, 0.663], ["H", "4e", 0.1884, 0.4887, 0.6425], ["H", "4e", 0.4267, 0.1274, 0.6142], ["H", "4e", 0.3744, 0.5809, 0.641], ["H", "4e", 0.409, 0.1588, 0.3241], ["H", "4e", 0.4539, 0.6442, 0.2798], ["B", "4e", 0.1515, 0.6779, 0.9299], ["C", "4e", 0.2706, 0.0818, 0.965], ["C", "4e", 0.3325, 0.2082, 0.6218], ["C", "4e", 0.3075, 0.0255, 0.121], ["C", "4e", 0.4131, 0.1539, 0.2124], ["O", "4e", 0.2377, 0.2385, 0.9734], ["F", "4e", 0.0364, 0.7152, 0.3411], ["F", "4e", 0.0966, 0.5368, 0.866], ["F", "4e", 0.1387, 0.6803, 0.0718], ["F", "4e", 0.3142, 0.707, 0.9362]], "relaxed_in": "r²SCAN+rVV10", "starting_structure": "one from the Crystallography Open Database, whose cell is measured, but whose atoms' places may be assumed or poorly refined"}, "ground_state": {"method": "r²SCAN+rVV10", "program": "dft", "energy_above_hull_meV_per_atom": 101, "band_gap_eV": 6.28, "magnetic_order": "none"}, "notes_on_the_results": {"notes": ["With 2% less and more volume (steps of 0.02 in ln V), and the shape and atoms relaxed, the pressure changes by +0.26 and −0.22 GPa, which is a bulk modulus of 11.9 GPa. Each 1% of volume changes a by 0.40%, b by 0.22% and c by 0.39%, and the angles too.", "The r²SCAN+rVV10 gap changes by +56 meV when squeezed and by −53 meV when stretched, so dE/d ln V is −2.74 eV and dE/dP is 229.9 meV per GPa.", "The gap stays direct, so the least direct gap has nearly the same slope.", "Its elastic constants didn't settle whether the structure is mechanically stable, and these results are for it with its symmetry kept.", "The remaining notes are on the crystal's structure and ground state.", "The crystal's relaxation moved far from the starting structure.", "Its volume ends 9% smaller and its cell's a ends 7% shorter than in the measured structure from which it began. The calculation leaves out thermal and zero-point expansion."]}, "run_times": {"this_property": ["r²SCAN+rVV10 relaxation in a fixed cell, 9 runs (76 atoms, 60 k-points): from 22 s (2 steps) to 4.3 min (9 steps) on 16 vCPUs, summing to 11 min.", "r²SCAN+rVV10 single point with band energies, 3 runs (76 atoms, 16 k-points): from 21 s (bands at 47 k-points) to 49 s (bands at 42 k-points) on 16 vCPUs, summing to 98 s.", "Together these used 3.3 vCPU-hours."]}}